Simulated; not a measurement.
{"formula": "Ti3NbC", "space_group": "C2/m", "property": "Bader charges", "method": {"name": "r²SCAN, with Bader's analysis of the density", "program": "our DFT code", "known_error": "In our tests on over 100 crystals, our DFT code's and VASP's mean charges of an element differed by 0.01 e in the median, and by about 0.3 e at most, in perchlorates, where our DFT code's match a calculation with all the electrons."}, "notes": ["Sites are numbered by element in the order of the structure's list, and are given only where an element's atoms differ by 0.05 e or more.", "A Bader charge is not an oxidation state: in a salt it's usually smaller, and in an alloy it also counts how the atoms share the space.", "Our own script averages the atoms' charges, and gives any maximum of the density on a bond between two like atoms of a non-metal or metalloid to those atoms.", "Electrons between the atoms, as in an electride, count as an atom's unless the density has a maximum there."], "structure": {"cell": {"a": 9.884, "b": 4.392, "c": 7.4, "beta": 111.72}, "sites": [["Ti", "4i", 0.0994, 0, 0.2025], ["Ti", "4i", 0.1453, 0, 0.6598], ["Ti", "4i", 0.3568, 0, 0.0701], ["Nb", "4i", 0.383, 0, 0.5412], ["C", "4i", 0.1292, 0, 0.9361]], "relaxed_in": "r²SCAN", "starting_structure": "a calculated one from the Alexandria database"}, "values": {"mean_charges_e": {"Ti": 1.13, "Nb": -1.22, "C": -2.18}, "charges_of_unlike_sites_e": {"Ti1": 1.22, "Ti2": 0.83, "Ti3": 1.34}, "mean_basin_volumes_Å3": {"Ti": 11.9, "Nb": 24.9, "C": 14.1}}, "ground_state": {"method": "r²SCAN", "program": "our DFT code", "energy_above_hull_meV_per_atom": 98, "magnetic_order": "none"}, "run_times": {"this_property": ["Our DFT code, r²SCAN single point with Bader charges (10 atoms, 675 k-points): 19 s on 16 vCPUs (AMD EPYC)."]}}